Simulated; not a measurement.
{"formula": "Rh8Pd", "space_group": "I4/mmm", "property": "Bader charges", "method": {"name": "r²SCAN, with Bader's analysis of the density", "program": "our DFT code", "known_error": "In our tests on over 100 crystals, our DFT code's and VASP's mean charges of an element differed by 0.01 e in the median, and by about 0.3 e at most, in perchlorates, where our DFT code's match a calculation with all the electrons."}, "notes": ["A Bader charge is not an oxidation state: in a salt it's usually smaller, and in an alloy it also counts how the atoms share the space.", "Our own script averages the atoms' charges, and gives any maximum of the density on a bond between two like atoms of a non-metal or metalloid to those atoms.", "Electrons between the atoms, as in an electride, count as an atom's unless the density has a maximum there."], "values": {"mean_charges_e": {"Rh": 0.01, "Pd": -0.11}, "mean_basin_volumes_Å3": {"Rh": 13.8, "Pd": 14.1}}, "structure": {"cell": {"a": 8.09, "c": 3.809}, "sites": [["Rh", "8h", 0.3304, 0.3304, 0], ["Rh", "8i", 0.3361, 0, 0], ["Pd", "2a", 0, 0, 0]], "relaxed_in": "r²SCAN", "starting_structure": "a calculated one from the Alexandria database"}, "ground_state": {"method": "r²SCAN", "program": "our DFT code", "energy_above_hull_meV_per_atom": 35, "magnetic_order": "none"}, "run_times": {"this_property": ["Our DFT code, r²SCAN single point with Bader charges (9 atoms, 648 k-points): 47 s on 4 vCPUs (Intel Xeon)."]}}